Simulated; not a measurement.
{"formula": "Ac2O3", "space_group": "P-3m1", "property": "band gap", "method": {"name": "HSE06, without phonons or spin–orbit coupling, but for the values that name the coupling", "program": "dft"}, "notes": ["HSE06's band edges were sought on its k-mesh, at points where the ground state's bands lie at or near their edges, and where its own levels pointed to a narrower gap. So a place that symmetry doesn't fix is usually taken from those bands, and is only rough.", "The change that spin–orbit coupling makes to the gap is from HSE06 made self-consistent with it.", "Coordinates of k are in the reciprocal axes of the conventional cell."], "values": {"band_gap_eV": 4.94, "gap_type": "indirect", "valence_top_at": "near k = (0.26, 0.24, 0.49)", "conduction_bottom_at": "Γ", "least_direct_gap_eV": 5.21, "least_direct_gap_at": "Γ", "band_gap_with_spin_orbit_eV": 4.8, "least_direct_gap_with_spin_orbit_eV": 5.16}, "structure": {"cell": {"a": 4.095, "c": 6.315}, "sites": [["Ac", "2d", "1/3", "2/3", 0.2453], ["O", "1a", 0, 0, 0], ["O", "2d", "1/3", "2/3", 0.6445]], "relaxed_in": "r²SCAN", "starting_structure": "a measured one from the Crystallography Open Database"}, "ground_state": {"method": "r²SCAN", "program": "dft", "energy_above_hull_meV_per_atom": 0, "band_gap_eV": 4.08, "band_gap_with_spin_orbit_eV": 3.97, "magnetic_order": "none"}, "notes_on_the_results": {"on_the_method": {"known_error": "In our tests on crystals other than halides to which it gave 4 to 6 eV, HSE06 missed 14 measured band gaps by 0.4 eV on average, nearly always too narrow, and 28 edges of absorption by as much, either way."}}, "run_times": {"this_property": ["HSE06 single point with band energies, 2 runs (5 atoms): 40 s (48 k-points, bands at 2 k-points) and 2.1 min (75 k-points, bands at 6 k-points) on 16 vCPUs (AMD EPYC).", "HSE06+SOC single point with band energies (5 atoms, 48 k-points, bands at 2 k-points): 4.5 min on 16 vCPUs (AMD EPYC).", "Together these used 1.9 vCPU-hours."]}}